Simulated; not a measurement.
{"formula": "MgCdTe2", "space_group": "Pmn2_1", "property": "point defect", "of": {"defect": "Mg vacancy"}, "method": {"name": "r²SCAN+rVV10 supercell at one k-point, searched from several starting structures in PBEsol, corrected for its size, and set against HSE06's band edges", "program": "VASP 6.6.1, with our DFT code for the band edges and the permittivity, and pydefect 0.10.1 for the correction", "known_error": "This sort of defect wasn't checked systematically, but donors' levels deeper than 0.1 eV were 0.4 eV from measured ones on average, and anion vacancies' 0.6 eV, and localised holes were up to 0.8 eV too deep; formation energies were 0.5 eV off for Schottky and Frenkel pairs, nearly all in halides, and a like calculation of neutral oxygen vacancies was 0.8 eV off."}, "notes": ["Charges from +4 to −2 were calculated, in a supercell of 48 atoms whose images lie 10.9 Å apart. There, at one mean-value k-point, away from Γ, VASP relaxed 38 defect structures with PBEsol, and then, with r²SCAN+rVV10, the best at each charge that the defect held. A relaxation stops, often at its first step in the second functional, once it is predicted to gain under 4 meV more in the first or 8 meV in the second, and that gain is counted. One that runs out of steps may have up to 50 meV left. The size correction (after Kumagai and Oba) uses a static permittivity of 8.4 to 8.8 by axis.", "The remaining notes are on the crystal's structure and ground state.", "The gap in r²SCAN+rVV10 is typically 20 to 30% too narrow, by our tests.", "With spin–orbit coupling a gap in r²SCAN+rVV10 is usually too narrow, so it needn't be nearer the real one than the gap without."], "caution": "Some of these results are doubtful; see the notes after them.", "structure": {"cell": {"a": 4.587, "b": 7.908, "c": 7.498}, "sites": [["Mg", "2a", 0, 0.0815, 0], ["Cd", "2a", 0, 0.4142, 0.4996], ["Te", "2a", 0, 0.0777, 0.372], ["Te", "2a", 0, 0.4134, 0.8768]], "relaxed_in": "r²SCAN+rVV10", "starting_structure": "a calculated one from the Alexandria database"}, "values": {"host_band_gap_eV": 2.35, "stable_charges": [2, 0, -1, -2], "further_charges_may_be_stable": true, "transition_levels": [{"charges": "+2/0", "above_valence_band_eV": 0.33, "below_conduction_band_eV": 2.02}, {"charges": "0/-1", "above_valence_band_eV": null, "below_conduction_band_eV": null}, {"charges": "-1/-2", "above_valence_band_eV": 1.04, "below_conduction_band_eV": 1.31, "kind": "hole localised at the defect"}], "formation_energy_with_fermi_level_at_valence_band_top_eV": {"+3": 1.82, "+2": 1.51, "0": 2.17, "-1": 2.56, "-2": 3.6}, "formation_energy_with_fermi_level_in_mid_gap_eV": 1.25, "growth_for_these_energies": {"favours_the_defect": "most", "chemical_potentials_from_elements_at_0_K_eV": {"Mg": -1.97}, "in_equilibrium_with": ["solid MgTe from the Materials Project", "solid MgTe₂ from the Materials Project"]}, "opposite_growth": {"chemical_potentials_from_elements_at_0_K_eV": {"Mg": -1.02}, "in_equilibrium_with": ["elemental Cd", "solid CdTe from the Materials Project", "solid MgTe from the Materials Project"], "adds_to_formation_energy_eV": 0.95}, "unpaired_electrons": {"+2": 0, "0": 0, "-1": 1, "-2": 0}, "capture_of_a_carrier": {"charge_before": -1, "captures": "electron", "zero_phonon_line_eV": 1.31, "relaxation_energy_eV": 0.36, "mean_phonon_energy_meV": 21, "huang_rhys_factor": 17.4, "classical_barrier_to_nonradiative_capture_eV": 0.62, "emission_peak_if_radiative_eV": 0.95, "emission_width_at_300_K_eV": 0.33}}, "ground_state": {"method": "r²SCAN+rVV10", "program": "our DFT code", "energy_above_hull_meV_per_atom": 3, "magnetic_order": "none"}, "notes_on_the_results": {"notes": ["Aligned by the mean electrostatic potential, HSE06's valence-band top lies 0.25 eV below r²SCAN+rVV10's, and its conduction-band bottom 0.11 eV above r²SCAN+rVV10's, whose gap is 2.00 eV with the supercell's settings. These values leave out spin–orbit coupling, which narrows the ground state's gap by 0.22 eV. Unless it is said below, a deep level stays put while those edges move, so its depth changes by that edge's shift.", "The level (+2/0) takes more than one electron at once, and there the charge +1 lies at most 0.33 eV higher (which is what a free hole adds to the charge of 0), so the size of any negative U isn't known. The level (0/−1) isn't settled, since if the localised hole comes out too deep, it comes out too near the valence band. The crossing (0/−2) doesn't depend on that, and lies 0.71 eV above the valence-band top. At the level (−1/−2) the hole is localised on a single Te (one with 1 Cd and 2 Mg neighbours). Its energy is taken from the orbital that it empties, in the distorted cell with that orbital filled, since r²SCAN would spread it out, and moves with the valence-band top from r²SCAN to HSE06.", "At a charge of −2, its 4 nearest Te (at first 2.79 Å away) move about 0.2 Å inwards. At a charge of 0, its 4 nearest Te (at first 2.79 Å away) move by 0.1 to 0.7 Å inwards, and two Te have formed a bond of 2.85 Å. At a charge of +2, one Te atom nearby moves 3.4 Å, into the empty site, and then has 3 Te at 2.95 Å. At a charge of −1 the defect has the localised hole. 68% of its orbital is on one Te. The Te's 2 bonds to Mg, of 2.73 Å, lengthen by 0.10 Å, and its bond to Cd, of 2.76 Å, lengthens by 0.12 Å. The Te moves 0.39 Å relative to those neighbours.", "These energies put the crystal 3 meV per atom above its competing phases of other formulas, which is within the functional's error, so it is taken as level with them, which narrows the chemical potentials' range or fixes them.", "At a charge of −1 the defect can capture an electron from the conduction-band bottom, which frees 1.31 eV. The atoms then move, by 6.3 amu^½ Å in mass-weighted distance, and give 0.36 eV to phonons, so the emission peaks at 0.95 eV. Of that relaxation, 0.07 eV is the correction for the cell's size, mostly for the ions' polarisation beyond it. The motion and its forces are only those within the cell. By the forces that set off that motion, the phonons' mean energy is 21 meV, and so the Huang–Rhys factor is 17. That makes the band 0.20 eV wide at half its height in the cold, and 0.33 eV at 300 K. The two states' parabolas cross 0.62 eV up, which is the classical barrier to capture without light. Any error in HSE06's gap passes into these energies. Stiff modes rule the phonons' mean energy, so the Huang–Rhys factor is a lower bound. In our tests in GaN, this method's emission peaks were 0.15 to 0.9 eV too low.", "At a charge of +2 and 0 at least one starting structure didn't settle, or rearranged the whole cell, and is left out. At a charge of 0 or above, the vacancy's holes can bond the anions around it in many ways. So further starting structures brought those anions together, or moved one towards the empty site. The most promising new structures, if any, were also relaxed in r²SCAN+rVV10, and count where it finds them clearly lower. A still lower one isn't ruled out.", "These numbers aren't settled, and are only for information. Counted from the valence-band top, the runs put the level (0/−1) at 0.39 eV.", "With the Fermi level at the valence-band top, the formation energy is 2.58 eV at a charge of +4. By these runs that charge is never stable, and in a larger cell the defect may not keep it.", "With the Fermi level less than 0.55 eV below the conduction-band bottom its energy is below zero, so it would form until it had pushed the Fermi level back.", "At a charge of +2 it has in effect become Te on Mg's site beside a vacancy of Te. No barrier to that change was calculated, so a plain vacancy may persist, with other levels. Only the nearest neighbours are listed, so longer bonds may be left out.", "Another form of this crystal is 1 meV per atom lower, so this one may be unstable to a distortion that this supercell can't hold."]}, "run_times": {"this_property": ["Our DFT code, r²SCAN single point, 2 runs (8 atoms): 7 s (45 k-points) and 14 s (144 k-points) on 4 vCPUs (AMD EPYC).", "Our DFT code, r²SCAN single point with band energies, 2 runs (8 atoms, 45 k-points): 6 s (bands at 4 k-points) and 11 s (bands at 48 k-points) on 4 vCPUs (AMD EPYC).", "Our DFT code, HSE06 single point with band energies (8 atoms, 45 k-points, bands at 2 k-points): 65 s on 16 vCPUs (AMD EPYC).", "Our DFT code, r²SCAN single point with band energies (8 atoms, 72 k-points, bands at 4 k-points): 13 s on 4 vCPUs (AMD EPYC).", "Our DFT code, r²SCAN DFPT Γ-point phonons, permittivity and Born charges with their ground state (8 atoms, 54 k-points, further k-points of its own for the field's response): 58 s on 16 vCPUs (AMD EPYC).", "pydefect, finite-size charge corrections, 40 runs: 2 to 4 s each on 4 vCPUs (AMD EPYC), summing to 1.9 min.", "Its runs, timed or not, include those on the perfect crystal, and any on an element, but not those behind its hull of competing phases."]}}